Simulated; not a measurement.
{"formula": "MoN2F4", "space_group": "P-1", "property": "refractive index and optical absorption", "method": {"name": "r²SCAN+U+rVV10 by independent particles, moved to HSE06's gap, without excitons, local fields, phonons or spin–orbit coupling", "program": "dft", "known_error": "We have no test on magnets, and in our tests on 54 other crystals with direct gaps over 1.2 eV, it missed the refractive index measured below the gap by 3% on average."}, "notes": ["Those differ slightly, which adds to the error of any difference between the runs, and can by itself fail a check.", "In a magnet one shift for all transitions is crude, and those within an ion's own shell, which colour many such crystals, are missing. Local fields would lower the index and the absorption most for light polarised perpendicular to its chains.", "The onsets share the error of HSE06's gap. In our one test on a magnet of a 4d or 5d metal HSE06's gap was about 2 eV wider than the measured one, and in 44 magnetic insulators of 3d metals it missed by 0.7 eV on average.", "The remaining notes are on the crystal's structure and ground state.", "r²SCAN+U+rVV10 can choose the wrong magnetic order, or give one to a crystal that really has none."], "caution": "Some of these results are doubtful; see the notes after them.", "structure": {"cell": {"a": 3.276, "b": 4.461, "c": 8.276, "alpha": 114.96, "beta": 91.38, "gamma": 91.27}, "sites": [["Mo", "1a", 0, 0, 0], ["N", "2i", 0.5389, 0.1103, 0.4897], ["F", "2i", -0.0034, 0.7877, 0.1535], ["F", "2i", 0.4999, 0.7358, 0.8681]], "relaxed_in": "r²SCAN+U+rVV10 (U = 2.7 eV on Mo)", "starting_structure": "a calculated one from the Alexandria database"}, "values": {"refractive_index_at_long_wavelengths": 1.58, "electronic_permittivity": 2.49, "refractive_index_at_589_nm": 1.63, "refractive_index_at_589_nm_by_polarisation": {"at 56° from c": 1.47, "at 22° from a": 1.67, "at 32° from b": 1.75}, "birefringence_at_long_wavelengths": 0.257, "birefringence_at_589_nm": 0.285, "abbe_number": null, "onset_of_direct_absorption_at_1_per_μm_eV": 2.34, "onset_above_band_gap_eV": 0.03, "onset_of_direct_absorption_at_10_per_μm_eV": 5.34, "direct_absorption_at_589_nm_per_μm": 0, "efficiency_of_an_ideal_solar_cell_0.5_μm_thick_by_direct_absorption_percent": 3.2}, "ground_state": {"method": "r²SCAN+U+rVV10", "program": "dft", "energy_above_hull_meV_per_atom": 70, "magnetic_order": "antiferromagnetic"}, "notes_on_the_results": {"notes": ["Every transition is moved up by 0.41 eV, which makes the least direct gap 2.34 eV, as in HSE06. The band gap in HSE06 is 2.32 eV, and without phonons nothing is absorbed between the two.", "The transition across r²SCAN+U+rVV10's least direct gap is weak: its Kane energy 2|p|²/m is 0.04 eV, as a mean over polarisations. Several states lie at each end, and the Kane energy is summed over those at one end. No transition at that point up to 3.0 eV higher has a mean Kane energy of 1 eV.", "Some polarisation reaches 1 per μm at 2.34 eV, but from 2.48 to 3.46 eV none does, and only at 5.62 eV do they all. The first polarisation lies nearly perpendicular to the bc plane and the last at 53° from a, 60° apart. In between, the strongest absorption falls back to 0.00 per μm, at 2.60 eV.", "Up to 9 eV, the mean ε₂, smoothed, has peaks of 0.40 at 2.4 eV, 1.3 at 5.5 eV, 1.3 at 6.6 eV and 1.3 at 7.3 eV.", "The mean index doesn't rise from 656 nm to 486, where it is 1.61 and 1.54, so it has no Abbe number.", "The mean indices, the absorption, its onsets and the efficiency are from n and k averaged over the three principal polarisations, whose permittivities are the eigenvalues of the complex tensor. The electronic permittivity is the mean of those eigenvalues in the static limit, and so needn't be the mean index squared.", "Sunlight (AM1.5G) offers 8.7 mA/cm² above the band gap of 2.32 eV, of which a film 500 nm thick on a mirror, with no reflection at its front, absorbs 1.8. With only the radiative loss of a perfect absorber with that gap, a film's efficiency would be 3.2%.", "A weaker band lies below the main absorption, and the onset at 1 per μm may be either's.", "The remaining notes are on the crystal's structure and ground state.", "The gap in r²SCAN+U+rVV10 may be too narrow, but a U on Mo or W can also open a gap in a crystal that is really a metal.", "A U works against bonds between atoms of Mo or W, and favours moments in their place: in our tests with r²SCAN, it removed the pairs of MoO₂'s measured structure, and took the real La₂Mo₂O₇ from 9 to 67 meV per atom above the hull. Here such atoms have moments and lie near enough to bond, so those moments, the structure and any gap may be false, and the crystal may seem more stable than it is."]}, "run_times": {"this_property": ["HSE06 single point with band energies (28 atoms, 24 k-points, bands at 6 k-points, spin-polarised): 86 s on 32 vCPUs (AMD EPYC).", "PBEsol+U single point, 2 runs (28 atoms, 10 k-points, spin-polarised): 11 to 17 s each on 4 vCPUs (AMD EPYC).", "PBEsol+U search for the lowest filling of the orbitals (28 atoms, 10 k-points, spin-polarised, light settings): 1.9 min on 4 vCPUs (AMD EPYC).", "HSE06 single point with band energies (28 atoms, 24 k-points, bands at 6 k-points, spin-polarised): 8.6 min on 32 vCPUs (AMD EPYC).", "r²SCAN+U+rVV10 single point with independent-particle optics, 2 runs (28 atoms, 96 k-points, spin-polarised): 1.9 min (1 k-point for the optics, 62 empty bands) and 34 min (111 empty bands) on 16 vCPUs (AMD EPYC).", "Together these used 15 vCPU-hours."]}}